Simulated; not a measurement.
{"formula": "Ag2InAl", "space_group": "Pmm2", "property": "orbital make-up of the electronic states", "method": {"name": "r²SCAN, with Löwdin's projections of the states", "program": "our DFT code", "known_error": "In our tests on 61 crystals, our DFT code and VASP agreed within 0.05 eV on a centre and 1 point on a share nine times in ten, but another choice of orbitals often changes a share by 10 to 60% of itself, and typically moves a centre by 0.1 eV, or by 0.3 for an early metal's d and 0.7 for a metal's p."}, "notes": ["Our DFT code projects the states on free atoms' orbitals, made orthogonal by Löwdin's method, and our own script averages over energy, so counts and shares are approximate.", "A shell's centre is the mean energy of the middle 80% of its filled states, over all its element's atoms, and its marks are the means around their 10% and 90% points. Its count includes its share of the bonds, so a formally empty shell has one too.", "Energies are from the Fermi level, and states are counted down to −12 eV, or −17 for In 5s, In 5p and Al 3p. A shell may have gaps between its marks, so its centre is a mean and needn't be a level. Weight in a distant band can pull a mark far out, and the centre too.", "Densities of states are of both spins, and are converged to about 5%, except beside narrow peaks and in dips. Those at the Fermi level are averaged over about 0.1 eV, so beside a steep edge they take in its tail.", "The rest of the states lies in shells that aren't named, such as most elements' outer s, or in no orbital, as between the atoms. Most metals' empty p shells aren't projected on, so their neighbours' counts and shares take in part of that weight.", "These states are calculated without spin–orbit coupling, which would split In 5p."], "values": {"filled_shells": {"Ag 4d": {"electrons_per_atom": 9.8, "centre_eV": -5.61, "lower_mark_eV": -6.6, "upper_mark_eV": -4.5}, "In 5s": {"electrons_per_atom": 1.2, "centre_eV": -5.93, "lower_mark_eV": -9.4, "upper_mark_eV": -1.4}, "In 5p": {"electrons_per_atom": 2.3, "centre_eV": -3.97, "lower_mark_eV": -8.0, "upper_mark_eV": -0.8}, "Al 3p": {"electrons_per_atom": 2.3, "centre_eV": -3.89, "lower_mark_eV": -8.0, "upper_mark_eV": -0.8}}, "states_at_the_fermi_level_per_eV_per_atom": 0.25, "mean_states_per_eV_per_atom_in_ranges_from_the_fermi_level": {"−1.5 to 0 eV": 0.27, "−0.3 to 0 eV": 0.22, "0 to 0.3 eV": 0.29, "0 to 1.5 eV": 0.32}, "shares_at_the_fermi_level_percent": {"Al 3p": 30, "In 5p": 28, "Ag 4d": 10, "In 5s": 8, "the rest": 24}, "states_at_the_fermi_level_per_eV_per_atom_of_its_element": {"Ag 4d": 0.052, "In 5s": 0.086, "In 5p": 0.28, "Al 3p": 0.3}}, "structure": {"cell": {"a": 3.243, "b": 4.015, "c": 5.669}, "sites": [["Ag", "1a", 0, 0, 0], ["Ag", "1d", 0.5, 0.5, 0.2607], ["In", "1a", 0, 0, 0.5049], ["Al", "1d", 0.5, 0.5, 0.784]], "relaxed_in": "r²SCAN", "starting_structure": "a calculated one from the Alexandria database"}, "ground_state": {"method": "r²SCAN", "program": "our DFT code", "energy_above_hull_meV_per_atom": 78, "magnetic_order": "none"}, "notes_on_the_results": {"notes": ["Within 1.5 eV of the Fermi level the density of states, per eV and atom and averaged over about 0.1 eV, is highest (0.35) at the lower end of that range. Within 1.5 eV of the Fermi level it is lowest (0.21) at −0.35 eV."]}, "run_times": {"this_property": ["Our DFT code, r²SCAN single point with density of states (4 atoms, 594 k-points, 3,840-point k-mesh for the density of states): 52 s on 4 vCPUs (AMD EPYC)."]}}